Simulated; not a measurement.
{"formula": "Ti2Pd3Al", "space_group": "Cmmm", "property": "a calculation that gave no result", "of": {"calculation": "magnetocrystalline anisotropy", "settings": {"functional": "r2SCAN", "self-consistent": false}}, "method": {"name": "magnetocrystalline anisotropy, for the crystal as relaxed in r²SCAN", "program": "dft"}, "notes": ["The remaining notes are on the crystal's structure and ground state.", "r²SCAN can give a metal moments that are too large, or that the real one lacks, and can choose the wrong order."], "structure": {"cell": {"a": 4.481, "b": 14.121, "c": 2.878}, "sites": [["Ti", "4i", 0, 0.3191, 0], ["Pd", "2c", 0.5, 0, 0.5], ["Pd", "4j", 0, 0.1452, 0.5], ["Al", "2a", 0, 0, 0]], "relaxed_in": "r²SCAN", "starting_structure": "a calculated one from the Alexandria database"}, "ground_state": {"method": "r²SCAN", "program": "dft", "energy_above_hull_meV_per_atom": 31, "magnetic_order": "antiferromagnetic"}, "notes_on_the_results": {"notes": ["The anisotropy is not settled, since the spins' response to spin–orbit coupling could not be solved."]}, "run_times": {"this_calculation": ["r²SCAN single point with force-theorem magnetic anisotropy, stopped by an error (12 atoms, 200 k-points, spin-polarised): 22 s on 16 vCPUs (AMD EPYC)."]}}